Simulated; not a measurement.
{"formula": "Sr3Si4P6", "space_group": "P2_1/m", "property": "band gap under pressure", "method": {"name": "r²SCAN, from cells of slightly less and more volume with the shape and atoms relaxed, at 0 K", "program": "dft", "known_error": "In our tests of r²SCAN on nine mostly stiff crystals without moments, the gap's dE/d ln V was on average 1.0 eV from the measured one and its dE/dP 7 meV per GPa, though a soft crystal's error per GPa can be many times that."}, "caution": "Some of these results are doubtful; see the notes after them.", "structure": {"cell": {"a": 7.423, "b": 7.205, "c": 11.153, "beta": 99.62}, "sites": [["Sr", "2e", 0.0025, 0.25, 0.0119], ["Sr", "2e", 0.4143, 0.25, 0.6546], ["Sr", "2e", 0.9087, 0.25, 0.6413], ["Si", "2e", 0.3217, 0.25, 0.3054], ["Si", "2e", 0.8312, 0.25, 0.3061], ["Si", "4f", 0.4765, 0.5773, 0.9067], ["P", "2e", 0.1083, 0.25, 0.428], ["P", "2e", 0.6049, 0.25, 0.4237], ["P", "4f", 0.1957, 0.0011, 0.8151], ["P", "4f", 0.2879, 0.5009, 0.1842]], "relaxed_in": "r²SCAN", "starting_structure": "a guess, made by putting other elements into another crystal's structure, and relaxing or resizing it with learned potentials"}, "values": {"gap_slope_with_pressure_meV_per_GPa": -32.8, "gap_slope_with_log_volume_eV": 1.88, "least_direct_gap_slope_with_log_volume_eV": 1.9, "hydrostatic_bulk_modulus_GPa": 57.5}, "ground_state": {"method": "r²SCAN", "program": "dft", "energy_above_hull_meV_per_atom": 3, "band_gap_eV": 0.8, "magnetic_order": "none"}, "notes_on_the_results": {"notes": ["With 2% less and more volume (steps of 0.02 in ln V), and the shape and atoms relaxed, the pressure changes by +1.20 and −1.10 GPa, which is a bulk modulus of 57.5 GPa. Each 1% of volume changes a by 0.25%, b by 0.48% and c by 0.27%, and the angles too.", "The r²SCAN gap changes by −40 meV when squeezed and by +35 meV when stretched, so dE/d ln V is 1.88 eV and dE/dP is −32.8 meV per GPa.", "The gap stays direct, so the least direct gap has nearly the same slope.", "Its elastic constants didn't settle whether the structure is mechanically stable, and these results are for it with its symmetry kept.", "The remaining notes are on the crystal's structure and ground state.", "At its size, the gap in r²SCAN is typically 20 to 40% too narrow, by our tests, and can be under half the real one."]}, "run_times": {"this_property": ["r²SCAN relaxation in a fixed cell, 7 runs (26 atoms, 75 k-points): from 14 s (1 step) to 45 s (5 steps) on 16 vCPUs (AMD EPYC), summing to 3.5 min.", "r²SCAN single point with band energies, 3 runs (26 atoms, 48 k-points): from 14 s to 19 s (both of those: bands at 40 k-points) on 16 vCPUs (AMD EPYC), summing to 51 s.", "Together these used 70 vCPU-minutes."]}}